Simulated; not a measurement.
{"formula": "Rb2HgGa2Cl6", "space_group": "P-1", "property": "Bader charges", "method": {"name": "r²SCAN+rVV10, with Bader's analysis of the density", "program": "our DFT code", "known_error": "In our tests on over 100 crystals, our DFT code's and VASP's mean charges of an element differed by 0.01 e in the median, and by about 0.3 e at most, in perchlorates, where our DFT code's match a calculation with all the electrons."}, "notes": ["A Bader charge is not an oxidation state: in a salt it's usually smaller, and in an alloy it also counts how the atoms share the space.", "Our own script averages the atoms' charges, and gives any maximum of the density on a bond between two like atoms of a non-metal or metalloid to those atoms.", "The values leave out spin–orbit coupling.", "The remaining notes are on the crystal's structure and ground state.", "The gap of a halide in r²SCAN+rVV10 is typically 25 to 35% too narrow, by our tests."], "caution": "The crystal's structure or ground state is in some doubt; see the notes after the results.", "structure": {"cell": {"a": 6.547, "b": 7.987, "c": 8.83, "alpha": 83.93, "beta": 58.61, "gamma": 68.58}, "sites": [["Rb", "2i", 0.5215, 0.1973, 0.728], ["Hg", "1a", 0, 0, 0], ["Ga", "2i", 0.1777, 0.3621, 0.4184], ["Cl", "2i", 0.2313, 0.2415, 0.1766], ["Cl", "2i", 0.1366, 0.1363, 0.5971], ["Cl", "2i", 0.564, 0.3626, 0.3269]], "relaxed_in": "r²SCAN+rVV10", "starting_structure": "a calculated one from the Alexandria database"}, "values": {"mean_charges_e": {"Rb": 0.88, "Hg": 0.02, "Ga": 1.13, "Cl": -0.67}, "mean_basin_volumes_Å3": {"Rb": 29.1, "Hg": 42.0, "Ga": 15.7, "Cl": 33.9}}, "ground_state": {"method": "r²SCAN+rVV10", "program": "our DFT code", "energy_above_hull_meV_per_atom": 77, "magnetic_order": "none"}, "notes_on_the_results": {"notes": ["The basins leave out 8% of the cell, where the density is under 0.001 electrons per bohr³.", "The remaining notes are on the crystal's structure and ground state.", "The crystal's relaxation moved far from the starting structure."]}, "run_times": {"this_property": ["Our DFT code, r²SCAN+rVV10 single point with Bader charges (11 atoms, 120 k-points): 8 s on 16 vCPUs (AMD EPYC)."]}}